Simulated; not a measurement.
{"material": "amorphous Ga₀.₉Sc₀.₁O₁.₅ on GaN", "family": "amorphous insulators on GaN and silicon carbide", "design": {"channel": "GaN", "host": "Ga", "guest": "Sc", "share": 0.1, "nitrogen": 0}, "what": "one cell of amorphous Ga₀.₉Sc₀.₁O₁.₅", "formula": "Ga45Sc5O75", "method": "Quenched from the melt with the learned potential PET-MAD, which also gave the vibrations, and relaxed with its cell in r²SCAN (our DFT code). The gap with vibrations is from one snapshot, so its difference from the gap at rest is noisy. A gap is at Γ. It passes over one filled level for every 20 anions, and up to as many empty ones that are spread over fewer than ten atoms. The optical permittivity is from r²SCAN in VASP.", "check_against_measurements": {"summary": "Barriers for holes were compared with 18 photoemission values from three groups, mostly of simple oxides on GaN. A change of insulator within one group's values was 0.63 eV off, against 1.03 eV for predicting no change, but among the metal oxides alone it was hardly better than predicting no change. Barriers for electrons failed the same check (1.6 eV off, no better than no change), and oxynitrides, the interface's own dipole and the other properties are unchecked.", "properties": {"barrier for holes": {"bar": "missed, with an error in a change of 0.63 eV, where 0.5 was allowed and predicting no change gives 1.03", "least_change_taken_as_resolved": "0.65 eV"}}, "failed": {"barrier for electrons": "an error in a change of 1.63 eV, against a bar of 0.50 and 1.60 for predicting no change"}}, "known_limit": "Against 12 measured cases on GaN and SiC, ten of this method's conduction edges were within about 0.8 eV, as often high as low. MgO's was about 3 eV too low, and that of an oxide of Al and Ti 1.5 eV too high. So a change in the barrier for electrons between insulators was no better than predicting none.", "caveats": ["By our own rule, a cell is partly crystallised if its cations' strongest Bragg peak is over half a perfect crystal's. Glassy ones have 0.15 to 0.4 of it, and some lie between.", "The hybrid's gaps of these glasses can miss those of real films by about 2 eV either way. Silica's is 9.9 eV against a measured 8.9 (Afanas'ev and Stesmans, 2000), and MgO's barriers on GaN are 2.3 eV for holes and 0.1 for electrons, against a measured 1.2 and 2.8 (Supardan and colleagues, 2019)."], "quench_ps": 14.4, "partly_crystallised": false, "density_g_cm3": 4.853, "optical_permittivity_zz": 3.475, "gap_ev": {"r2scan": 2.883, "hse06": 4.037, "dielectric_dependent_pbe0": 5.157, "dielectric_dependent_pbe0_with_vibrations": 4.758}, "cations": {"Ga": {"anions_around": 4.4, "median_bond_angstrom": 1.884}, "Sc": {"anions_around": 5.8, "median_bond_angstrom": 2.096}}, "largest_force_left_ev_angstrom": 0.035, "structure_from_learned_potential": {"lattice_angstrom": [[11.629, 0.0, 0.0], [0.0, 11.629, 0.0], [0.0, 0.0, 11.629]], "sites_fractional": [["O", 0.7424, 0.4883, 0.3721], ["O", 0.2188, 0.9497, 0.36], ["Sc", 0.3824, 0.9872, 0.0017], ["O", 0.2862, 0.8992, 0.6999], ["Ga", 0.9103, 0.1962, 0.8323], ["O", 0.724, 0.8861, 0.5546], ["O", 0.7296, 0.251, 0.1963], ["Ga", 0.4458, 0.0343, 0.2847], ["Ga", 0.0587, 0.9715, 0.4122], ["O", 0.9898, 0.4727, 0.3053], ["O", 0.8853, 0.0405, 0.8307], ["O", 0.2742, 0.5695, 0.8999], ["Ga", 0.2426, 0.5812, 0.4905], ["Ga", 0.9697, 0.982, 0.6846], ["O", 0.8876, 0.6939, 0.274], ["Ga", 0.4329, 0.8469, 0.7276], ["O", 0.8736, 0.0614, 0.5867], ["Sc", 0.2378, 0.1463, 0.427], ["O", 0.4587, 0.141, 0.9697], ["Ga", 0.212, 0.9178, 0.1815], ["O", 0.5825, 0.318, 0.3629], ["O", 0.4726, 0.8769, 0.3241], ["O", 0.6542, 0.0444, 0.7517], ["Ga", 0.1804, 0.8167, 0.6136], ["O", 0.052, 0.2538, 0.8023], ["O", 0.4141, 0.1257, 0.4081], ["Ga", 0.7146, 0.5452, 0.5371], ["O", 0.4176, 0.1545, 0.7162], ["O", 0.762, 0.4567, 0.8325], ["O", 0.2574, 0.0909, 0.8771], ["O", 0.2625, 0.4995, 0.1596], ["Ga", 0.9784, 0.4542, 0.1484], ["Ga", 0.1032, 0.3579, 0.6731], ["O", 0.5713, 0.3294, 0.0563], ["O", 0.058, 0.4379, 0.0057], ["O", 0.5026, 0.8499, 0.0653], ["Ga", 0.3242, 0.8237, 0.375], ["Ga", 0.7429, 0.332, 0.3401], ["O", 0.6975, 0.8416, 0.8688], ["O", 0.3349, 0.0252, 0.173], ["Ga", 0.7623, 0.6587, 0.0743], ["O", 0.6543, 0.1492, 0.5193], ["Ga", 0.8354, 0.4179, 0.6909], ["Sc", 0.0312, 0.2987, 0.3609], ["O", 0.8549, 0.2612, 0.9705], ["O", 0.8946, 0.6545, 0.8573], ["Ga", 0.0168, 0.7746, 0.0641], ["O", 0.8423, 0.2608, 0.701], ["Ga", 0.6914, 0.248, 0.9854], ["O", 0.4589, 0.7123, 0.8161], ["Ga", 0.7472, 0.6353, 0.3192], ["O", 0.0859, 0.6414, 0.1044], ["Ga", 0.742, 0.9912, 0.8742], ["Ga", 0.0131, 0.585, 0.6206], ["O", 0.2262, 0.9134, 0.0185], ["O", 0.5622, 0.1074, 0.2099], ["O", 0.4662, 0.4277, 0.7868], ["O", 0.239, 0.3354, 0.7524], ["O", 0.1549, 0.6264, 0.354], ["O", 0.857, 0.7859, 0.0737], ["O", 0.1308, 0.4961, 0.5632], ["Ga", 0.7428, 0.6917, 0.8199], ["Ga", 0.5267, 0.1149, 0.8215], ["O", 0.7465, 0.7026, 0.463], ["O", 0.1058, 0.7028, 0.7032], ["O", 0.034, 0.8465, 0.9239], ["Ga", 0.5757, 0.8264, 0.2042], ["Ga", 0.1768, 0.2294, 0.8964], ["O", 0.2081, 0.3064, 0.355], ["O", 0.2713, 0.3216, 0.9879], ["O", 0.849, 0.5225, 0.0748], ["Ga", 0.9942, 0.7639, 0.7981], ["Sc", 0.8771, 0.8847, 0.2257], ["O", 0.9019, 0.8358, 0.6891], ["Ga", 0.6214, 0.3973, 0.7742], ["Ga", 0.2552, 0.0589, 0.7167], ["Ga", 0.9491, 0.1772, 0.0915], ["O", 0.4452, 0.3352, 0.556], ["O", 0.625, 0.253, 0.8393], ["O", 0.87, 0.5173, 0.5754], ["O", 0.0692, 0.1293, 0.9971], ["Sc", 0.9175, 0.4868, 0.9112], ["O", 0.228, 0.1377, 0.5875], ["O", 0.4029, 0.3016, 0.1945], ["Ga", 0.8653, 0.8102, 0.519], ["Ga", 0.8953, 0.2133, 0.5566], ["O", 0.2876, 0.7745, 0.2244], ["Ga", 0.6212, 0.7575, 0.5665], ["Ga", 0.5624, 0.27, 0.2112], ["O", 0.0777, 0.9243, 0.5619], ["O", 0.8594, 0.2644, 0.4135], ["O", 0.6904, 0.6608, 0.6784], ["Ga", 0.2059, 0.6413, 0.2059], ["O", 0.0688, 0.1224, 0.3745], ["O", 0.8746, 0.056, 0.1609], ["O", 0.9844, 0.6956, 0.5034], ["O", 0.4942, 0.841, 0.588], ["O", 0.3521, 0.5573, 0.626], ["O", 0.0341, 0.2889, 0.5489], ["O", 0.695, 0.0832, 0.0006], ["O", 0.5664, 0.5983, 0.4988], ["Ga", 0.9971, 0.6211, 0.3623], ["Ga", 0.119, 0.9894, 0.9259], ["Ga", 0.7077, 0.0326, 0.602], ["O", 0.0543, 0.8826, 0.1807], ["Ga", 0.3081, 0.3994, 0.2792], ["O", 0.9861, 0.2951, 0.1856], ["O", 0.919, 0.9008, 0.3934], ["O", 0.2732, 0.745, 0.5028], ["O", 0.7024, 0.9196, 0.222], ["O", 0.4734, 0.9396, 0.8535], ["O", 0.6535, 0.6821, 0.1997], ["O", 0.9951, 0.4676, 0.7462], ["Ga", 0.5542, 0.7853, 0.9299], ["Ga", 0.4168, 0.2789, 0.0327], ["O", 0.0993, 0.006, 0.7671], ["O", 0.656, 0.6517, 0.9543], ["Ga", 0.7142, 0.073, 0.1658], ["Ga", 0.3821, 0.3088, 0.7004], ["Ga", 0.4568, 0.4919, 0.5207], ["Ga", 0.2142, 0.4747, 0.0035], ["Ga", 0.5254, 0.2185, 0.4777], ["Ga", 0.378, 0.5696, 0.7856], ["O", 0.6765, 0.4122, 0.6249], ["O", 0.3534, 0.5046, 0.3955]]}, "structure_after_r2scan": {"lattice_angstrom": [[11.774, -0.03, 0.111], [-0.03, 11.444, 0.022], [0.111, 0.022, 11.587]], "sites_fractional": [["O", 0.745, 0.486, 0.3716], ["O", 0.216, 0.9494, 0.3584], ["Sc", 0.3808, 0.9853, 0.0013], ["O", 0.288, 0.8984, 0.6997], ["Ga", 0.914, 0.195, 0.8322], ["O", 0.7254, 0.8835, 0.561], ["O", 0.7295, 0.2509, 0.1968], ["Ga", 0.4432, 0.0366, 0.2811], ["Ga", 0.0577, 0.9701, 0.4118], ["O", 0.9908, 0.4758, 0.307], ["O", 0.8863, 0.0378, 0.8316], ["O", 0.2753, 0.5738, 0.9003], ["Ga", 0.2433, 0.5815, 0.492], ["Ga", 0.9705, 0.9802, 0.6859], ["O", 0.8902, 0.6975, 0.2758], ["Ga", 0.4334, 0.8472, 0.7264], ["O", 0.8744, 0.0587, 0.5875], ["Sc", 0.235, 0.1494, 0.4277], ["O", 0.4572, 0.1407, 0.969], ["Ga", 0.2091, 0.9195, 0.1822], ["O", 0.5833, 0.3184, 0.3627], ["O", 0.4692, 0.8771, 0.3212], ["O", 0.6562, 0.0458, 0.7518], ["Ga", 0.1798, 0.8181, 0.6162], ["O", 0.0546, 0.2525, 0.8022], ["O", 0.4095, 0.1273, 0.4063], ["Ga", 0.7158, 0.5417, 0.5347], ["O", 0.4189, 0.1528, 0.7155], ["O", 0.7579, 0.4573, 0.8319], ["O", 0.2562, 0.0901, 0.8767], ["O", 0.2612, 0.4998, 0.1573], ["Ga", 0.9847, 0.467, 0.1478], ["Ga", 0.1049, 0.3572, 0.673], ["O", 0.5733, 0.3309, 0.0542], ["O", 0.0601, 0.4405, 0.0006], ["O", 0.5046, 0.849, 0.0655], ["Ga", 0.322, 0.8241, 0.372], ["Ga", 0.7436, 0.3273, 0.342], ["O", 0.6972, 0.8392, 0.8681], ["O", 0.3329, 0.0279, 0.1719], ["Ga", 0.7613, 0.6582, 0.0723], ["O", 0.6499, 0.1433, 0.5126], ["Ga", 0.8333, 0.4166, 0.6907], ["Sc", 0.0316, 0.3021, 0.3574], ["O", 0.8559, 0.2684, 0.9671], ["O", 0.8915, 0.65, 0.8606], ["Ga", 0.012, 0.7713, 0.0691], ["O", 0.8454, 0.2579, 0.7016], ["Ga", 0.6924, 0.251, 0.9797], ["O", 0.4609, 0.7109, 0.8154], ["Ga", 0.7511, 0.6353, 0.3182], ["O", 0.0763, 0.6359, 0.1181], ["Ga", 0.742, 0.9909, 0.8729], ["Ga", 0.012, 0.5837, 0.6211], ["O", 0.2249, 0.9129, 0.0197], ["O", 0.5606, 0.1091, 0.2066], ["O", 0.4651, 0.4274, 0.7859], ["O", 0.2391, 0.3386, 0.7537], ["O", 0.1556, 0.6267, 0.3573], ["O", 0.855, 0.788, 0.0755], ["O", 0.1318, 0.4958, 0.5656], ["Ga", 0.7426, 0.6856, 0.8202], ["Ga", 0.5265, 0.1135, 0.8201], ["O", 0.7486, 0.7009, 0.4633], ["O", 0.1038, 0.7018, 0.7044], ["O", 0.0371, 0.8403, 0.9275], ["Ga", 0.5767, 0.8267, 0.2043], ["Ga", 0.1775, 0.2307, 0.8962], ["O", 0.2074, 0.3092, 0.3533], ["O", 0.2738, 0.3203, 0.9886], ["O", 0.8508, 0.5233, 0.0756], ["Ga", 0.9919, 0.7604, 0.8018], ["Sc", 0.8753, 0.8883, 0.2286], ["O", 0.902, 0.8325, 0.6924], ["Ga", 0.6188, 0.3996, 0.7719], ["Ga", 0.2555, 0.0593, 0.7165], ["Ga", 0.9493, 0.1818, 0.0913], ["O", 0.4442, 0.3351, 0.5547], ["O", 0.6229, 0.2536, 0.8374], ["O", 0.87, 0.5174, 0.5749], ["O", 0.0678, 0.1295, 0.997], ["Sc", 0.9141, 0.4762, 0.9126], ["O", 0.2297, 0.1451, 0.5906], ["O", 0.4059, 0.3051, 0.1944], ["Ga", 0.864, 0.8091, 0.522], ["Ga", 0.9008, 0.212, 0.5557], ["O", 0.2856, 0.775, 0.2217], ["Ga", 0.6219, 0.7545, 0.5683], ["Ga", 0.5639, 0.2744, 0.2099], ["O", 0.0797, 0.9266, 0.5623], ["O", 0.8616, 0.2638, 0.4137], ["O", 0.6878, 0.6553, 0.6802], ["Ga", 0.204, 0.6407, 0.2073], ["O", 0.0695, 0.1232, 0.3739], ["O", 0.8731, 0.0591, 0.1599], ["O", 0.9849, 0.698, 0.5054], ["O", 0.4965, 0.8398, 0.5866], ["O", 0.3521, 0.558, 0.625], ["O", 0.0371, 0.2882, 0.5476], ["O", 0.6972, 0.0851, 0.9996], ["O", 0.5687, 0.5973, 0.4992], ["Ga", 0.9985, 0.6252, 0.3639], ["Ga", 0.1192, 0.9873, 0.9266], ["Ga", 0.7094, 0.034, 0.6014], ["O", 0.0524, 0.8823, 0.1828], ["Ga", 0.3095, 0.4019, 0.2779], ["O", 0.9884, 0.3012, 0.1828], ["O", 0.9176, 0.903, 0.3961], ["O", 0.2727, 0.7472, 0.5034], ["O", 0.7015, 0.9214, 0.2252], ["O", 0.4737, 0.94, 0.8523], ["O", 0.6561, 0.6816, 0.2016], ["O", 0.9916, 0.4656, 0.7458], ["Ga", 0.5547, 0.7828, 0.9289], ["Ga", 0.4187, 0.2801, 0.033], ["O", 0.0995, 0.002, 0.7673], ["O", 0.6546, 0.6475, 0.9564], ["Ga", 0.7136, 0.0759, 0.1655], ["Ga", 0.3802, 0.3077, 0.6999], ["Ga", 0.4561, 0.4934, 0.5177], ["Ga", 0.2152, 0.4733, 0.001], ["Ga", 0.5226, 0.216, 0.4767], ["Ga", 0.3782, 0.5695, 0.7845], ["O", 0.6781, 0.407, 0.6232], ["O", 0.3547, 0.5077, 0.3938]]}, "run_times": ["r²SCAN and HSE06 on the channel's crystal in our DFT code (4 atoms): 11 s on 16 vCPUs (Intel Xeon).", "melt, quench and vibrations of the glass with PET-MAD, 6 runs (125 atoms): 2,678 to 3,683 s each on 4 vCPUs (AMD EPYC).", "r²SCAN relaxation of the glass in our DFT code, 6 runs (125 atoms): 161 to 437 s each on 16 vCPUs (AMD EPYC, Intel Xeon).", "levels of the glass in our DFT code, once with HSE06 and twice with dielectric-dependent PBE0, 6 runs (125 atoms): 468 to 979 s each on 16 vCPUs (AMD EPYC, Intel Xeon).", "melt and quench of the insulator on the channel with PET-MAD, 10 runs (302 atoms): 877 to 12,246 s each on 16 vCPUs (AMD EPYC, Intel Xeon).", "r²SCAN relaxation of the stack in our DFT code, 10 runs (392 atoms): 328 to 1,201 s each on 16 vCPUs (AMD EPYC, Intel Xeon)."]}